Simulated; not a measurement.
{"material": "β-Al₀.₂₅In₀.₂₅Ga₁.₅O₃/β-Al₀.₇₅In₀.₅Ga₀.₇₅O₃ on β-Al₀.₂₅In₀.₂₅Ga₁.₅O₃(−201)", "family": "junctions of β-Ga₂O₃'s alloys", "design": {"substrate": "beta-Al0.25In0.25Ga1.5O3", "face": "-201", "first": "beta-Al0.25In0.25Ga1.5O3", "second": "beta-Al0.75In0.5Ga0.75O3"}, "junction": "β-Al₀.₂₅In₀.₂₅Ga₁.₅O₃/β-Al₀.₇₅In₀.₅Ga₀.₇₅O₃ on β-Al₀.₂₅In₀.₂₅Ga₁.₅O₃(−201)", "structure": "β-gallia", "substrate": "β-Al₀.₂₅In₀.₂₅Ga₁.₅O₃", "face": "(−201)", "method": {"program": "dft", "version": "0.2.0 for most permittivities and relaxations of superlattices", "settings": "PAW at 520 eV. Each layer is relaxed in r²SCAN as a strained bulk crystal. Its band edges are those of a dielectric-dependent hybrid, which is PBE0 with its share of exact exchange set once to the inverse of the layer's electronic permittivity in r²SCAN. r²SCAN adds the shifts from a finer k-mesh and from spin–orbit coupling. The potentials at the atoms of an r²SCAN superlattice line up the two layers, whose middles are held while the interfaces relax, and the barriers are the mean of its two interfaces'."}, "check_against_measurements": {"summary": "The barrier for electrons was compared with 10 measured junctions of β-(Al,Ga)₂O₃ on β-Ga₂O₃ (Bhuiyan et al., 2020, 2021 and 2023; Wakabayashi et al., 2018), each a valence offset from photoemission plus measured gaps, with up to 52% Al, which was rounded to eighths. Its mean error was 0.07 eV in a value and 0.12 eV in a change between two junctions, but nine of the ten come from one laboratory and are uncertain by 0.15 to 0.2 eV, and four are on (100), which isn't offered here since its calculated value depends by up to 0.2 eV on where the alloy's cell is cut. The barrier for holes, on which the type of alignment rests, failed its check, and the face's effect, alloys with In or more Al, other substrates and the gaps are unchecked.", "properties": {"barrier for electrons": {"bar": "met", "least_change_taken_as_resolved": "0.2 eV"}}, "failed": {"barrier for holes": "an error in a change of 0.133 eV, against a bar of 0.06 and 0.125 for predicting no change"}}, "warnings": "An alloy is one small ordered cell, the interfaces are undoped, and the atoms don't vibrate. Whether a layer could be grown, or would relax its strain, separate or take another structure, is untested.", "definitions": "The barrier for electrons is the second layer's conduction edge less the first's, and that for holes is the first's valence edge less the second's. Of the four methods, the last is the result, and the only one that the check against measurements speaks of. The substrate only sets the lattice in the plane. Strain is positive under tension, against a lattice that in an alloy is interpolated linearly between calculated ones.", "barriers_from_the_first_layer_into_the_second_eV": {"r²SCAN": {"electrons": 0.161, "holes": -0.228}, "HSE06": {"electrons": 0.113, "holes": -0.217}, "dielectric-dependent hybrid": {"electrons": 0.154, "holes": -0.131}, "that hybrid with spin–orbit coupling": {"electrons": 0.154, "holes": -0.131}}, "calculated_alignment": "staggered (type II)", "layers": [{"material": "β-Al₀.₂₅In₀.₂₅Ga₁.₅O₃", "is_an_ordered_model_of_an_alloy": true, "strains_along_the_cell_vectors_in_the_plane_percent": [0.0, 0.0], "principal_strains_in_the_plane_percent": [0.0, 0.0], "strain_along_the_growth_percent": 0.0, "mean_bonds_A": {"In–O": 2.139, "Al–O": 1.954, "Ga–O": 2.01, "Ga–O in tetrahedra": 1.847}, "electronic_permittivity_r2scan": 3.71, "share_of_exact_exchange": 0.27, "orbitals_of_the_edges_r2scan": {"valence": {"O 2p": 0.985, "Ga 3d": 0.011}, "conduction": {"O 2s": 0.303, "O 2p": 0.036, "In 5s": 0.122, "Al 3s": 0.038, "Ga 4s": 0.486, "Ga 4p": 0.013}}, "gap_eV": {"r²SCAN": 2.905, "HSE06": 4.022, "dielectric-dependent hybrid": 4.948, "that hybrid with spin–orbit coupling": 4.949}, "structure_before_relaxing_A": {"symbols": ["O", "O", "O", "O", "O", "O", "O", "O", "O", "O", "O", "O", "In", "Al", "Ga", "Ga", "Ga", "Ga", "Ga", "Ga"], "cell": [[14.927203, 0.0, 0.0], [0.0, 3.07, 0.0], [3.448167, 0.0, 4.71088]], "positions": [[3.330658, 0.0, 1.022261], [10.79426, 1.535, 1.022261], [13.222811, 0.0, 1.036394], [5.75921, 1.535, 1.036394], [8.317657, 0.0, 1.248383], [15.781258, 1.535, 1.248383], [10.057713, 0.0, 3.462497], [2.594112, 1.535, 3.462497], [5.152559, 0.0, 3.674486], [12.61616, 1.535, 3.674486], [15.044712, 0.0, 3.688619], [7.58111, 1.535, 3.688619], [5.095938, 0.0, 0.028265], [12.559539, 1.535, 0.028265], [13.279432, 0.0, 4.682614], [5.815831, 1.535, 4.682614], [14.911299, 0.0, 1.813689], [7.447697, 1.535, 1.813689], [3.464071, 0.0, 2.897191], [10.927672, 1.535, 2.897191]]}, "structure_after_relaxing_A": {"symbols": ["O", "O", "O", "O", "O", "O", "O", "O", "O", "O", "O", "O", "In", "Al", "Ga", "Ga", "Ga", "Ga", "Ga", "Ga"], "cell": [[14.927203, 0.0, 0.0], [0.0, 3.07, 0.0], [3.472715, 0.0, 4.71103]], "positions": [[3.176659, -0.0, 1.067377], [10.917996, 1.535, 0.97317], [13.200905, -0.0, 0.967886], [5.86735, 1.535, 1.168017], [8.437297, 0.0, 1.248886], [15.684191, 1.535, 1.267164], [10.265239, 0.0, 3.389681], [2.512926, 1.535, 3.514893], [5.012165, -0.0, 3.726962], [12.737675, 1.535, 3.675811], [15.110143, 0.0, 3.694786], [7.47471, 1.535, 3.644826], [5.102785, -0.0, 0.001193], [12.561932, 1.535, -0.004019], [13.391003, 0.0, 4.691], [5.689195, 1.535, 4.706026], [14.83737, -0.0, 1.828343], [7.560993, 1.535, 1.789175], [3.347508, -0.0, 2.93122], [11.111134, 1.535, 2.827907]]}}, {"material": "β-Al₀.₇₅In₀.₅Ga₀.₇₅O₃", "is_an_ordered_model_of_an_alloy": true, "strains_along_the_cell_vectors_in_the_plane_percent": [-0.81, -0.45], "principal_strains_in_the_plane_percent": [-0.81, -0.45], "strain_along_the_growth_percent": 0.8, "mean_bonds_A": {"In–O": 2.135, "Al–O": 1.972, "Al–O in tetrahedra": 1.8, "Ga–O in tetrahedra": 1.839}, "electronic_permittivity_r2scan": 3.53, "share_of_exact_exchange": 0.283, "orbitals_of_the_edges_r2scan": {"valence": {"O 2p": 0.97, "Al 3p": 0.011, "Ga 4p": 0.005}, "conduction": {"O 2s": 0.272, "O 2p": 0.109, "In 5s": 0.233, "In 5p": 0.017, "Al 3s": 0.091, "Al 3p": 0.005, "Ga 4s": 0.267, "Ga 4p": 0.006}}, "gap_eV": {"r²SCAN": 2.838, "HSE06": 3.919, "dielectric-dependent hybrid": 4.97, "that hybrid with spin–orbit coupling": 4.972}, "structure_before_relaxing_A": {"symbols": ["O", "O", "O", "O", "O", "O", "O", "O", "O", "O", "O", "O", "In", "Al", "In", "Al", "Al", "Ga", "Ga", "Ga"], "cell": [[14.927203, 0.0, 0.0], [0.0, 3.07, 0.0], [3.469057, 0.0, 4.729358]], "positions": [[3.335191, 0.0, 1.026271], [10.798793, 1.535, 1.026271], [13.227407, 0.0, 1.040459], [5.763805, 1.535, 1.040459], [8.323193, 0.0, 1.25328], [15.786794, 1.535, 1.25328], [10.073067, 0.0, 3.476078], [2.609466, 1.535, 3.476078], [5.168853, 0.0, 3.688899], [12.632454, 1.535, 3.688899], [15.061068, 0.0, 3.703087], [7.597467, 1.535, 3.703087], [5.096063, 0.0, 0.028376], [12.559665, 1.535, 0.028376], [13.300197, 0.0, 4.700982], [5.836595, 1.535, 4.700982], [14.919341, 0.0, 1.820803], [7.45574, 1.535, 1.820803], [3.476918, 0.0, 2.908555], [10.94052, 1.535, 2.908555]]}, "structure_after_relaxing_A": {"symbols": ["O", "O", "O", "O", "O", "O", "O", "O", "O", "O", "O", "O", "In", "Al", "In", "Al", "Al", "Ga", "Ga", "Ga"], "cell": [[14.927203, 0.0, 0.0], [0.0, 3.07, 0.0], [3.47411, 0.0, 4.749202]], "positions": [[3.121276, 0.0, 1.083321], [11.068578, 1.535, 0.998803], [13.406135, 0.0, 0.925674], [5.711772, 1.535, 1.21442], [8.241944, 0.0, 1.336833], [15.720877, 1.535, 1.280281], [10.148824, 0.0, 3.386299], [2.628536, 1.535, 3.502714], [5.050112, 0.0, 3.860237], [12.66983, 1.535, 3.541839], [15.259401, 0.0, 3.614668], [7.347742, 1.535, 3.741842], [5.014069, 0.0, -5.8e-05], [12.737453, 1.535, -0.017139], [13.397613, 0.0, 4.726141], [5.665431, 1.535, 4.811184], [14.977756, 0.0, 1.806656], [7.378928, 1.535, 1.895637], [3.449304, 0.0, 2.937602], [11.017542, 1.535, 2.845065]]}}], "superlattice": {"thicknesses_A": {"β-Al₀.₂₅In₀.₂₅Ga₁.₅O₃": 14.1, "β-Al₀.₇₅In₀.₅Ga₀.₇₅O₃": 14.2}, "atoms_held": [1, 4, 7, 10, 13, 16, 19, 22, 25, 28, 31, 34, 37, 40, 43, 46, 49, 52, 55, 58, 61, 64, 67, 70, 73, 76, 79, 82, 85, 88, 91, 94, 97, 100, 103, 106, 109, 112, 115, 118], "structure_before_relaxing_A": {"symbols": ["O", "O", "O", "O", "O", "O", "O", "O", "O", "O", "O", "O", "O", "O", "O", "O", "O", "O", "O", "O", "O", "O", "O", "O", "O", "O", "O", "O", "O", "O", "O", "O", "O", "O", "O", "O", "In", "In", "In", "Al", "Al", "Al", "Ga", "Ga", "Ga", "Ga", "Ga", "Ga", "Ga", "Ga", "Ga", "Ga", "Ga", "Ga", "Ga", "Ga", "Ga", "Ga", "Ga", "Ga", "O", "O", "O", "O", "O", "O", "O", "O", "O", "O", "O", "O", "O", "O", "O", "O", "O", "O", "O", "O", "O", "O", "O", "O", "O", "O", "O", "O", "O", "O", "O", "O", "O", "O", "O", "O", "In", "In", "In", "Al", "Al", "Al", "In", "In", "In", "Al", "Al", "Al", "Al", "Al", "Al", "Ga", "Ga", "Ga", "Ga", "Ga", "Ga", "Ga", "Ga", "Ga"], "cell": [[14.927203, 0.0, 0.0], [0.0, 3.07, 0.0], [5.913272, 0.0, 28.380696]], "positions": [[3.176659, 0.0, 1.067377], [6.649374, 0.0, 5.778407], [10.122089, 0.0, 10.489437], [10.917996, 1.535, 0.97317], [14.390711, 1.535, 5.6842], [2.936223, 1.535, 10.39523], [13.200905, 0.0, 0.967886], [1.746417, 0.0, 5.678916], [5.219132, 0.0, 10.389946], [5.86735, 1.535, 1.168017], [9.340065, 1.535, 5.879047], [12.81278, 1.535, 10.590077], [8.437297, 0.0, 1.248886], [11.910012, 0.0, 5.959916], [15.382727, 0.0, 10.670946], [0.756988, 1.535, 1.267164], [4.229703, 1.535, 5.978194], [7.702418, 1.535, 10.689224], [10.265239, 0.0, 3.389681], [13.737954, 0.0, 8.100711], [17.210669, 0.0, 12.811741], [2.512926, 1.535, 3.514893], [5.985641, 1.535, 8.225923], [9.458356, 1.535, 12.936953], [5.012165, 0.0, 3.726962], [8.48488, 0.0, 8.437992], [11.957595, 0.0, 13.149022], [12.737675, 1.535, 3.675811], [16.21039, 1.535, 8.386841], [4.755902, 1.535, 13.097871], [15.110143, 0.0, 3.694786], [3.655655, 0.0, 8.405816], [7.12837, 0.0, 13.116846], [7.47471, 1.535, 3.644826], [10.947425, 1.535, 8.355856], [14.42014, 1.535, 13.066886], [5.102785, 0.0, 0.001193], [8.5755, 0.0, 4.712223], [12.048215, 0.0, 9.423253], [18.475204, 1.535, 28.376677], [1.107444, 1.535, 4.707011], [4.580159, 1.535, 9.418041], [13.391003, 0.0, 4.691], [16.863718, 0.0, 9.40203], [5.40923, 0.0, 14.11306], [5.689195, 1.535, 4.706026], [9.16191, 1.535, 9.417056], [12.634625, 1.535, 14.128086], [14.83737, 0.0, 1.828343], [3.382882, 0.0, 6.539373], [6.855597, 0.0, 11.250403], [7.560993, 1.535, 1.789175], [11.033708, 1.535, 6.500205], [14.506423, 1.535, 11.211235], [3.347508, 0.0, 2.93122], [6.820223, 0.0, 7.64225], [10.292938, 0.0, 12.35328], [11.111134, 1.535, 2.827907], [14.583849, 1.535, 7.538937], [3.129361, 1.535, 12.249967], [13.539421, 0.0, 15.216411], [17.013531, 0.0, 19.965613], [5.560438, 0.0, 24.714815], [6.55952, 1.535, 15.131893], [10.03363, 1.535, 19.881095], [13.50774, 1.535, 24.630297], [8.897077, 0.0, 15.058764], [12.371187, 0.0, 19.807966], [15.845297, 0.0, 24.557168], [16.129917, 1.535, 15.34751], [4.676824, 1.535, 20.096712], [8.150934, 1.535, 24.845914], [3.732886, 0.0, 15.469923], [7.206996, 0.0, 20.219125], [10.681106, 0.0, 24.968327], [11.211819, 1.535, 15.413371], [14.685929, 1.535, 20.162573], [18.160039, 1.535, 24.911775], [5.639766, 0.0, 17.519389], [9.113876, 0.0, 22.268591], [12.587986, 0.0, 27.017793], [13.046681, 1.535, 17.635804], [16.520791, 1.535, 22.385006], [19.994901, 1.535, 27.134208], [15.468257, 0.0, 17.993327], [18.942367, 0.0, 22.742529], [7.489274, 0.0, 27.491731], [8.160772, 1.535, 17.674929], [11.634882, 1.535, 22.424131], [15.108992, 1.535, 27.173333], [10.750343, 0.0, 17.747758], [14.224453, 0.0, 22.49696], [17.698563, 0.0, 27.246162], [17.765887, 1.535, 17.874932], [6.312794, 1.535, 22.624134], [9.786904, 1.535, 27.373336], [15.432214, 0.0, 14.133032], [3.979121, 0.0, 18.882234], [7.453231, 0.0, 23.631436], [8.228395, 1.535, 14.115951], [11.702505, 1.535, 18.865153], [15.176615, 1.535, 23.614355], [8.888555, 0.0, 18.859231], [12.362665, 0.0, 23.608433], [15.836775, 0.0, 28.357635], [16.083576, 1.535, 18.944274], [19.557686, 1.535, 23.693476], [2.191321, 1.535, 0.061982], [10.468698, 0.0, 15.939746], [13.942808, 0.0, 20.688948], [17.416918, 0.0, 25.43815], [17.797073, 1.535, 16.028727], [6.34398, 1.535, 20.777929], [9.81809, 1.535, 25.527131], [13.867449, 0.0, 17.070692], [17.341559, 0.0, 21.819894], [5.888466, 0.0, 26.569096], [6.508484, 1.535, 16.978155], [9.982594, 1.535, 21.727357], [13.456704, 1.535, 26.476559]]}, "structure_after_relaxing_A": {"symbols": ["O", "O", "O", "O", "O", "O", "O", "O", "O", "O", "O", "O", "O", "O", "O", "O", "O", "O", "O", "O", "O", "O", "O", "O", "O", "O", "O", "O", "O", "O", "O", "O", "O", "O", "O", "O", "In", "In", "In", "Al", "Al", "Al", "Ga", "Ga", "Ga", "Ga", "Ga", "Ga", "Ga", "Ga", "Ga", "Ga", "Ga", "Ga", "Ga", "Ga", "Ga", "Ga", "Ga", "Ga", "O", "O", "O", "O", "O", "O", "O", "O", "O", "O", "O", "O", "O", "O", "O", "O", "O", "O", "O", "O", "O", "O", "O", "O", "O", "O", "O", "O", "O", "O", "O", "O", "O", "O", "O", "O", "In", "In", "In", "Al", "Al", "Al", "In", "In", "In", "Al", "Al", "Al", "Al", "Al", "Al", "Ga", "Ga", "Ga", "Ga", "Ga", "Ga", "Ga", "Ga", "Ga"], "cell": [[14.927203, 0.0, 0.0], [0.0, 3.07, 0.0], [5.913272, 0.0, 28.380696]], "positions": [[3.112261, -0.0, 1.070328], [6.649374, 0.0, 5.778407], [10.126961, 0.0, 10.48987], [11.070952, 1.535, 0.986247], [14.390711, 1.535, 5.6842], [2.940742, 1.535, 10.399704], [13.295463, 0.0, 0.896611], [1.746417, 0.0, 5.678916], [5.230985, 0.0, 10.401866], [5.738953, 1.535, 1.181047], [9.340065, 1.535, 5.879047], [12.817012, 1.535, 10.589981], [8.256031, -0.0, 1.302115], [11.910012, 0.0, 5.959916], [15.385429, 0.0, 10.670005], [0.822672, 1.535, 1.252353], [4.229703, 1.535, 5.978194], [7.703143, 1.535, 10.69172], [10.246627, 0.0, 3.340179], [13.737954, 0.0, 8.100711], [17.216209, -0.0, 12.820278], [2.519245, 1.535, 3.526232], [5.985641, 1.535, 8.225923], [9.464088, 1.535, 12.924545], [5.014956, 0.0, 3.722579], [8.48488, 0.0, 8.437992], [11.959491, -0.0, 13.178164], [12.747029, 1.535, 3.692679], [16.21039, 1.535, 8.386841], [4.753684, 1.535, 13.116265], [15.114954, 0.0, 3.684076], [3.655655, 0.0, 8.405816], [7.144052, -0.0, 13.149092], [7.44526, 1.535, 3.687961], [10.947425, 1.535, 8.355856], [14.425781, 1.535, 13.06708], [5.019401, -0.0, -0.003831], [8.5755, 0.0, 4.712223], [12.046787, -0.0, 9.429569], [18.593429, 1.535, 28.29725], [1.107444, 1.535, 4.707011], [4.590918, 1.535, 9.4321], [13.405557, 0.0, 4.700208], [16.863718, 0.0, 9.40203], [5.417858, 0.0, 14.119594], [5.680691, 1.535, 4.724855], [9.16191, 1.535, 9.417056], [12.627046, 1.535, 14.169873], [14.897143, 0.0, 1.804721], [3.382882, 0.0, 6.539373], [6.871508, -0.0, 11.281297], [7.406463, 1.535, 1.851096], [11.033708, 1.535, 6.500205], [14.509341, 1.535, 11.216408], [3.346162, 0.0, 2.92656], [6.820223, 0.0, 7.64225], [10.301631, 0.0, 12.361136], [11.139682, 1.535, 2.844062], [14.583849, 1.535, 7.538937], [3.133483, 1.535, 12.255481], [13.610271, 0.0, 15.211013], [17.013531, 0.0, 19.965613], [5.556162, -0.0, 24.712621], [6.416077, 1.535, 15.119419], [10.03363, 1.535, 19.881095], [13.506305, 1.535, 24.625146], [8.815947, -0.0, 15.114295], [12.371187, 0.0, 19.807966], [15.835112, 0.0, 24.54485], [16.258256, 1.535, 15.327017], [4.676824, 1.535, 20.096712], [8.145584, 1.535, 24.84449], [3.913, 0.0, 15.417488], [7.206996, 0.0, 20.219125], [10.678059, -0.0, 24.965501], [11.146963, 1.535, 15.432722], [14.685929, 1.535, 20.162573], [18.155739, 1.535, 24.905153], [5.662111, -0.0, 17.572773], [9.113876, 0.0, 22.268591], [12.591534, 0.0, 27.005979], [13.041101, 1.535, 17.62338], [16.520791, 1.535, 22.385006], [19.994451, 1.535, 27.138346], [15.46907, -0.0, 17.997725], [18.942367, 0.0, 22.742529], [7.493232, 0.0, 27.465024], [8.151763, 1.535, 17.655372], [11.634882, 1.535, 22.424131], [15.120401, 1.535, 27.160127], [10.744074, -0.0, 17.760462], [14.224453, 0.0, 22.49696], [17.687328, 0.0, 27.216254], [17.798153, 1.535, 17.830516], [6.312794, 1.535, 22.624134], [9.78705, 1.535, 27.367623], [15.519736, 0.0, 14.128041], [3.979121, 0.0, 18.882234], [7.454057, 0.0, 23.623959], [8.118652, 1.535, 14.189574], [11.702505, 1.535, 18.865153], [15.166297, 1.535, 23.600288], [8.872867, -0.0, 18.85242], [12.362665, 0.0, 23.608433], [15.834496, -0.0, 28.35812], [16.089952, 1.535, 18.930148], [19.557686, 1.535, 23.693476], [2.200716, 1.535, 0.026108], [10.41164, -0.0, 15.965367], [13.942808, 0.0, 20.688948], [17.402536, 0.0, 25.410054], [17.947248, 1.535, 15.966916], [6.34398, 1.535, 20.777929], [9.815414, 1.535, 25.518352], [13.873068, 0.0, 17.075588], [17.341559, 0.0, 21.819894], [5.886579, 0.0, 26.558725], [6.480904, 1.535, 16.965678], [9.982594, 1.535, 21.727357], [13.463693, 1.535, 26.47125]]}}, "run_times": ["r²SCAN relaxation of a strained layer in the DFT code, 2 runs (20 atoms): 31 to 62 s each on 16 vCPUs (AMD EPYC, Intel Xeon).", "r²SCAN bands and permittivity of a strained layer in the DFT code, 2 runs (20 atoms): 95 to 164 s each on 16 vCPUs (AMD EPYC, Intel Xeon).", "r²SCAN, HSE06, dielectric-dependent hybrid and spin–orbit levels of a strained layer in the DFT code, 2 runs (20 atoms): 74 to 181 s each on 16 vCPUs (Intel Xeon).", "r²SCAN relaxation of the superlattice (120 atoms): 55 s on 16 vCPUs (AMD EPYC)."]}